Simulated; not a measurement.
{"formula": "HfAuGa", "space_group": "P-6m2", "property": "surface energy and work function", "of": {"face": "(1 0 -1 0)", "terminations": ["Ga, with Hf at 1.25 Å beneath it as cut", "Au, with Hf at 1.25 Å beneath it as cut"]}, "method": {"name": "r²SCAN on a slab", "program": "dft", "known_error": "In our r²SCAN tests, work functions were 0.2 eV too low on average and up to 0.7 (37 faces of 16 crystals), and five elements' mean surface energies within 21% of measurement; compounds' are untested."}, "notes": ["The surface stress is rough: in our test on one face of a metal, it went from 0.8 to 1.9 N/m with the mesh and the thickness.", "The slab's two sides differ, so its energy and stress are their means, and any pair of numbers is in the order of the terminations.", "The slab is bare and stoichiometric. A learned potential (PET-OMat) chose its cut and starting positions, from which r²SCAN relaxed it, with its middle held. A reconstruction may have been missed, and no other thickness was tried.", "The values leave out spin–orbit coupling.", "The remaining notes are on the crystal's structure and ground state.", "A real form can lie above another if it is made at high pressure or temperature. DFT can also misrank two forms, as r²SCAN puts rutile above anatase, and hcp Co above bcc."], "caution": "The crystal's structure or ground state is in some doubt; see the notes after the results.", "structure": {"cell": {"a": 4.323, "c": 6.715}, "sites": [["Hf", "1a", 0, 0, 0], ["Hf", "1b", 0, 0, 0.5], ["Au", "2h", "1/3", "2/3", 0.2114], ["Ga", "2i", "2/3", "1/3", 0.2919]], "relaxed_in": "r²SCAN", "starting_structure": "a calculated one from the Materials Project", "slab": {"atoms": 24, "thickness_A": 15.0, "surface_cell": {"a": 4.32, "b": 6.72, "gamma": 90.0}}}, "values": {"mean_surface_energy_J_per_m2": 1.94, "work_function_eV": [4.83, 5.15], "mean_tensile_surface_stress_averaged_over_directions_N_per_m": 3.7, "outer_atoms_move_out_from_slab_middle_A": [{"Ga": 0.03}, {"Au": -0.05}]}, "ground_state": {"method": "r²SCAN", "program": "dft", "energy_above_hull_meV_per_atom": 12, "magnetic_order": "none"}, "notes_on_the_results": {"notes": ["The cut breaks 13.8 Au–Ga (2.55 Å), 13.8 Hf–Au (2.87 to 3.16 Å) and 13.8 Hf–Ga (2.86 to 3.17 Å) bonds per nm², for the two new faces together.", "Another cut of this face gives 1.88 J/m², as the mean of its two sides.", "The remaining notes are on the crystal's structure and ground state.", "The crystal lies 12 meV per atom above another structure of this formula, one from our own calculations in space group P6_3mc."]}, "run_times": {"this_property": ["The learned potential PET-OMat, first guess at the structure, which DFT may not use (6 atoms): 8 s on 4 vCPUs (Intel Xeon).", "The learned potential PET-OMat, screening and relaxations of candidate slabs, 3 runs (at most 112 atoms): from 42 s (1 face) to 4.4 min (12 faces) on 16 vCPUs, summing to 5.8 min.", "r²SCAN relaxation in a fixed cell (12 atoms, 81 k-points, cell with vacuum, 5 steps): 54 s on 4 vCPUs (Intel Xeon Platinum 8259CL).", "r²SCAN relaxation in a fixed cell, 4 runs (cell with vacuum): from 1.9 min (24 atoms, 54 k-points, 5 steps) to 8.8 min (60 atoms, 25 k-points, 7 steps) on 16 vCPUs (Intel Xeon), summing to 17 min.", "r²SCAN single point, 4 runs: from 41 s (6 atoms, 1,690 k-points) to 4.5 min (6 atoms, 1,820 k-points) on 4 vCPUs (Intel Xeon), summing to 8.8 min.", "r²SCAN single point, 6 runs: from 89 s (12 atoms, 980 k-points) to 5.0 min (60 atoms, 49 k-points, cell with vacuum) on 16 vCPUs (Intel Xeon), summing to 16 min.", "Together these used 11 vCPU-hours.", "These runs were for 5 cuts of its faces together."]}}